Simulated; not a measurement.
{"property": "hyperfine couplings of a paramagnetic defect, as ESR and ENDOR would see them", "host": "zinc-blende InP", "formula": "InP", "defect": "Be on a site of In next to P on a site of In", "symbol": "Be_In–P_In", "charge": 0, "spin_S": "1/2", "method": "Every coupling is calculated by DFT, and not measured, in the plane-wave PAW program VASP 6.6.1 (a patched build), with the tensors as in Szász, Hornos, Marsman and Gali (Phys. Rev. B 88, 075202). Each is under its method's name: the screened hybrid HSE06; DD-PBE0, an unscreened hybrid with a share of 1/ε∞ = 0.103 of exact exchange (with ε∞ from r²SCAN in our DFT code); the meta-GGA r²SCAN; or the GGA PBEsol. With less exact exchange a trapped carrier tends to spread further. The cell has 216 sites, on r²SCAN's lattice from our DFT code, with one mean-value k-point, a cutoff of 400 eV and the PAW files Be_sv, In and P_GW. The starting structure and the spin came from an earlier search over sites, shapes and spins, in r²SCAN and HSE06 in our DFT code. HSE06 relaxed it at that spin, aiming at forces under 0.05 eV/Å. Each method was then made self-consistent at that one structure and spin, from HSE06's orbitals. To show the one k-point's error, which is probably smaller in the hybrids, PBEsol was also run on a 2×2×2 Monkhorst–Pack mesh. It leaves out the frozen core's polarisation at In and P. No quadrupole coupling is given for In, as the field gradient there depends too much on the PAW file or on spin–orbit coupling. The calculation is scalar-relativistic, with no spin–orbit coupling, and so has no g shift and no orbital term. It has no vibrations either. Nuclear spins, moments and abundances are from EasySpin's table, after Stone (IAEA INDC(NDS)-0658 and 0650).", "lab_check": "For nuclei other than transition-metal guests' own, the method passed its check against 73 measured couplings of 45 centres: HSE06's median error in a coupling's size was 7%, with 65 within 30%. DD-PBE0's was 7%, r²SCAN's 10% and PBEsol's 19%. HSE06's median error in 16 measured quadrupole couplings' sizes was 8%, and 58 of 71 centres had the point group of their source's model. Signs weren't checked, and many of the measured values were read from abstracts or from others' tables. Another 8 measured centres have no finished calculation.", "known_error": "In tests in HSE06 on a few centres, the largest coupling of the atom with the most spin changed by up to 7% in a cell twice as large (5 centres, in SiC, AlN, Si₃N₄ and HfO₂), by up to 3% with a higher cutoff and finer grids (9 centres), and by under 1% when relaxed further (10). In the first two of those tests, weaker couplings changed by up to 11% and 6%. All of those were at the Γ point. For five more centres in smaller cells of InGaZnO₄, In₂O₃ and ZnO, three of them at a mean-value point, the higher cutoff and finer grids changed none by over 4%. In narrower gaps the spin reaches further, and the errors are larger: for Se⁺ in Si, in PBEsol, 512 sites on a mesh changed the nearest Si's coupling by about 20%, and a weaker one by over a factor of two. Each PAW file was tested on a few small radicals or free ions, against all-electron X2C in PySCF in the same functional, with the coupling's operator by our own code. Each isotope below has VASP's error in a for the worst test with s-like spin, and for the worst with pure p or d spin, whose a comes from polarisation alone, where there was such a test. Those errors are percentages of the all-electron HSE06 value, and a positive one lies on the side away from zero. With p or d spin, much of r²SCAN's and PBEsol's difference from HSE06 in a is this error in the core's treatment, so b and the atoms' spins compare the functionals more fairly. The field gradients weren't tested in that way. Quadrupole couplings of B, Zn, Ga, Ge and In may be somewhat off. Searching 61 defects again, with three times the random moves, found a lower state at 7 of their 183 stable charges (4%).", "definitions": "Couplings are for H = S·A·I, with the state's whole spin S, and include the sign of the isotope's magnetic moment. The isotropic part a is the contact term. The axial part b is half of the dipolar principal value of largest size, so an axial tensor has a + 2b along its axis and a − b across it. At g = 2, 28.0 MHz splits a line by 1 mT. Vzz is the electric field gradient's principal value of largest size, and η is |Vxx − Vyy|/|Vzz|. In the methods other than HSE06, b and Vzz are from the principal values whose axes lie nearest to HSE06's. An atom's spin is the net spin, in electrons, of all the space that is nearer to it than to any other atom, so a vacancy's is shared among its neighbours. The parts by angular momentum are those within its PAW sphere, which misses much of a diffuse orbital and can take in some of a neighbour's. Places are in Å from the defect's middle. They and the axes are in the Cartesian frame of the primitive cell below. A small v is a vacancy.", "notes": ["The quadrupole coupling of Be may be somewhat too large, through its PAW file.", "In r²SCAN the a of Be is a little rough. "], "structure_in_HSE06": {"in_words": "One P lies on a 4-fold site of In, with 4 P at 2.27 to 2.70 Å. One Be lies on a 4-fold site of In, with 4 P at 2.22 to 2.33 Å. Those two atoms are 3.99 Å apart.", "atoms_as_element_x_y_z_spin": ["P 0.03 1.41 1.41 0.19", "Be -0.03 -1.41 -1.41 0.02", "P -1.27 -2.73 -0.12 0.00", "P -1.26 -0.11 -2.73 0.00", "P 1.35 -2.67 -2.67 0.01", "P -1.29 2.78 0.19 0.05", "P -1.30 0.19 2.78 0.05", "P 1.16 0.01 0.00 0.08", "P 1.49 3.02 3.01 0.38"]}, "spin_on_all_atoms_by_element": {"HSE06": {"Be": 0.02, "In": 0.12, "P": 0.86}, "DD-PBE0": {"Be": 0.02, "In": 0.12, "P": 0.85}, "r²SCAN": {"Be": 0.02, "In": 0.1, "P": 0.87}, "PBEsol": {"Be": 0.03, "In": 0.15, "P": 0.83}, "PBEsol on the mesh": {"Be": 0.02, "In": 0.14, "P": 0.84}}, "isotopes": {"³¹P": {"I": "1/2", "γ/2π_MHz/T": 17.251, "natural_abundance_percent": 100.0, "tests_on_radicals": {"with s-like spin": {"all_electron_a_in_HSE06_MHz": 1159, "VASP's_error_percent": {"HSE06": 2, "r²SCAN": -4, "PBEsol": 3}}, "with pure p spin": {"all_electron_a_in_HSE06_MHz": 131, "VASP's_error_percent": {"HSE06": 14, "r²SCAN": -21, "PBEsol": 31}}, "VASP's_error_in_b_in_HSE06_percent": -1}}, "⁹Be": {"I": "3/2", "γ/2π_MHz/T": -5.983, "Q_barn": 0.0529, "natural_abundance_percent": 100.0, "tests_on_radicals": {"with s-like spin": {"all_electron_a_in_HSE06_MHz": -180, "VASP's_error_percent": {"HSE06": 0, "r²SCAN": -8, "PBEsol": 1}}, "VASP's_error_in_b_in_HSE06_percent": -4}}, "¹¹⁵In": {"I": "9/2", "γ/2π_MHz/T": 9.386, "Q_barn": 0.77, "natural_abundance_percent": 95.71, "tests_on_radicals": {"with s-like spin": {"all_electron_a_in_HSE06_MHz": 3007, "VASP's_error_percent": {"HSE06": -1, "r²SCAN": 1, "PBEsol": 4}}, "with pure p spin": {"all_electron_a_in_HSE06_MHz": -489, "VASP's_error_percent": {"HSE06": 8, "r²SCAN": 53, "PBEsol": 2}}, "VASP's_error_in_b_in_HSE06_percent": 2}}}, "about_the_shells": "No symmetry was imposed on the runs. The approximate point group has those of the crystal's operations that keep the nearby atoms within 0.07 Å (0.2 Å in a flexible network, if its bonds match), and the main spins and their couplings within 15%, in HSE06 or on a mesh if one was run. Spins and tensors are averaged over it, since the supercell and its k-point often have less symmetry than the defect. Where they split like nuclei by more than that, the group found is too low. A shell is the nuclei of one element that lie about as far from the defect's middle and whose principal values match within about 5% of the largest, by symmetry or by chance. Its values are their mean, and its place, neighbours and axis are those of one of them. Only the defect's own atoms, those with the most spin and the most strongly coupled are given, and none that lies nearly as close to the defect's image in the next cell. The values are for one frozen structure, whose spin can be gathered on fewer atoms than ESR finds. A real centre that hops or tunnels between like distortions shows their average, and one on another of the host's sites may differ.", "approximate_point_group": "Cs", "shells": [{"nucleus": "³¹P", "count": 1, "role": "the defect's own", "place_Å": "0.03 1.41 1.41", "from_the_nearest_atom_with_the_most_spin_Å": 2.7, "neighbours": "3 P at 2.27 to 2.28 Å", "spin_on_each_atom": {"HSE06": 0.191, "DD-PBE0": 0.183, "r²SCAN": 0.193, "PBEsol": 0.174, "PBEsol on the mesh": 0.175}, "spin_in_its_sphere_in_HSE06": {"s": 0.088, "p": 0.072, "d": 0.001}, "isotropic_a_MHz": {"HSE06": 1950, "DD-PBE0": 1913, "r²SCAN": 2013, "PBEsol": 1851, "PBEsol on the mesh": 1875}, "axial_b_MHz": {"HSE06": 50.1, "DD-PBE0": 44.4, "r²SCAN": 46.3, "PBEsol": 37.9, "PBEsol on the mesh": 37.9}, "principal_values_in_HSE06_MHz": [2051, 1906, 1894], "axis_of_b_in_HSE06": "0.72 0.49 0.49"}, {"nucleus": "⁹Be", "count": 1, "role": "the defect's own", "place_Å": "-0.03 -1.41 -1.41", "from_the_nearest_atom_with_the_most_spin_Å": 6.44, "neighbours": "4 P at 2.22 to 2.33 Å", "spin_on_each_atom": {"HSE06": 0.024, "DD-PBE0": 0.025, "r²SCAN": 0.024, "PBEsol": 0.025, "PBEsol on the mesh": 0.023}, "spin_in_its_sphere_in_HSE06": {"s": 0.003, "p": 0.006}, "isotropic_a_MHz": {"HSE06": -3.61, "DD-PBE0": -3.64, "r²SCAN": -3.75, "PBEsol": -3.45, "PBEsol on the mesh": -2.91}, "axial_b_MHz": {"HSE06": -0.34, "DD-PBE0": -0.35, "r²SCAN": -0.35, "PBEsol": -0.33, "PBEsol on the mesh": -0.32}, "principal_values_in_HSE06_MHz": [-4.3, -3.28, -3.26], "axis_of_b_in_HSE06": "0.65 0.54 0.54", "quadrupole_coupling_eQVzz/h_MHz": {"HSE06": 0.33, "DD-PBE0": 0.33, "r²SCAN": 0.32, "PBEsol": 0.32, "PBEsol on the mesh": 0.32}, "η_in_HSE06": 0.35}, {"nucleus": "³¹P", "count": 1, "role": "the one with the most spin in HSE06", "place_Å": "1.49 3.02 3.01", "neighbours": "3 In at 2.56 Å and 1 P at 2.70 Å", "spin_on_each_atom": {"HSE06": 0.381, "DD-PBE0": 0.349, "r²SCAN": 0.366, "PBEsol": 0.302, "PBEsol on the mesh": 0.307}, "spin_in_its_sphere_in_HSE06": {"s": 0.041, "p": 0.183, "d": 0.001}, "isotropic_a_MHz": {"HSE06": 815, "DD-PBE0": 721, "r²SCAN": 805, "PBEsol": 649, "PBEsol on the mesh": 643}, "axial_b_MHz": {"HSE06": 113, "DD-PBE0": 104, "r²SCAN": 105, "PBEsol": 88.9, "PBEsol on the mesh": 90.9}, "principal_values_in_HSE06_MHz": [1042, 703, 700], "axis_of_b_in_HSE06": "0.57 0.58 0.58"}, {"nucleus": "³¹P", "count": 1, "place_Å": "1.16 0.01 0.00", "from_the_nearest_atom_with_the_most_spin_Å": 4.27, "neighbours": "1 P at 2.28 Å, 1 Be at 2.33 Å and 2 In at 2.65 Å", "spin_on_each_atom": {"HSE06": 0.083, "DD-PBE0": 0.086, "r²SCAN": 0.087, "PBEsol": 0.088, "PBEsol on the mesh": 0.087}, "spin_in_its_sphere_in_HSE06": {"s": 0.002, "p": 0.042, "d": 0.002}, "isotropic_a_MHz": {"HSE06": 24.9, "DD-PBE0": 33.1, "r²SCAN": 44.3, "PBEsol": 49.8, "PBEsol on the mesh": 41.0}, "axial_b_MHz": {"HSE06": 30.8, "DD-PBE0": 31.3, "r²SCAN": 31.6, "PBEsol": 30.4, "PBEsol on the mesh": 30.4}, "principal_values_in_HSE06_MHz": [86.5, -8.93, -3.01], "axis_of_b_in_HSE06": "-0.30 0.67 0.67"}, {"nucleus": "¹¹⁵In", "count": 1, "place_Å": "0.09 4.53 4.52", "from_the_nearest_atom_with_the_most_spin_Å": 2.56, "neighbours": "4 P at 2.56 Å", "spin_on_each_atom": {"HSE06": 0.03, "DD-PBE0": 0.029, "r²SCAN": 0.025, "PBEsol": 0.029, "PBEsol on the mesh": 0.028}, "spin_in_its_sphere_in_HSE06": {"s": 0.003, "p": 0.012, "d": 0.008}, "isotropic_a_MHz": {"PBEsol": 89.3, "PBEsol on the mesh": 66.0}, "axial_b_MHz": {"HSE06": 9.99, "DD-PBE0": 9.51, "r²SCAN": 8.68, "PBEsol": 8.79, "PBEsol on the mesh": 8.54}, "principal_values_in_HSE06_MHz": [81.8, 54.0, 49.6], "axis_of_b_in_HSE06": "0.88 -0.34 -0.34"}, {"nucleus": "³¹P", "count": 1, "place_Å": "1.55 6.02 6.01", "from_the_nearest_atom_with_the_most_spin_Å": 4.24, "neighbours": "4 In at 2.56 Å", "spin_on_each_atom": {"HSE06": 0.026, "DD-PBE0": 0.026, "r²SCAN": 0.026, "PBEsol": 0.026, "PBEsol on the mesh": 0.028}, "spin_in_its_sphere_in_HSE06": {"s": 0.003, "p": 0.012}, "isotropic_a_MHz": {"HSE06": 56.2, "DD-PBE0": 56.2, "r²SCAN": 61.2, "PBEsol": 60.5, "PBEsol on the mesh": 50.2}, "axial_b_MHz": {"HSE06": 7.74, "DD-PBE0": 7.62, "r²SCAN": 7.61, "PBEsol": 7.11, "PBEsol on the mesh": 8.22}, "principal_values_in_HSE06_MHz": [71.6, 48.9, 47.9], "axis_of_b_in_HSE06": "0.43 0.64 0.64"}, {"nucleus": "¹¹⁵In", "count": 2, "place_Å": "-2.83 -1.43 1.40", "from_the_nearest_atom_with_the_most_spin_Å": 6.4, "neighbours": "4 P at 2.54 to 2.62 Å", "spin_on_each_atom": {"HSE06": 0.01, "DD-PBE0": 0.01, "r²SCAN": 0.009, "PBEsol": 0.011, "PBEsol on the mesh": 0.011}, "spin_in_its_sphere_in_HSE06": {"s": 0.003, "p": 0.004, "d": 0.003}, "isotropic_a_MHz": {"HSE06": 55.9, "DD-PBE0": 57.7, "r²SCAN": 57.9, "PBEsol on the mesh": 60.6}, "axial_b_MHz": {"HSE06": 3.52, "DD-PBE0": 3.58, "r²SCAN": 3.46, "PBEsol": 3.5, "PBEsol on the mesh": 3.65}, "principal_values_in_HSE06_MHz": [62.9, 53.2, 51.6], "axis_of_b_in_HSE06": "0.32 0.42 0.85"}, {"nucleus": "¹¹⁵In", "count": 1, "place_Å": "0.07 -4.25 -4.26", "from_the_nearest_atom_with_the_most_spin_Å": 10.37, "neighbours": "4 P at 2.56 to 2.58 Å", "spin_on_each_atom": {"HSE06": 0.006, "DD-PBE0": 0.006, "r²SCAN": 0.007, "PBEsol": 0.008, "PBEsol on the mesh": 0.006}, "spin_in_its_sphere_in_HSE06": {"s": 0.002, "p": 0.003}, "isotropic_a_MHz": {"PBEsol": 88.5, "PBEsol on the mesh": 58.3}, "axial_b_MHz": {"HSE06": 1.91, "DD-PBE0": 2.11, "r²SCAN": 2.31, "PBEsol": 2.4, "PBEsol on the mesh": 2.12}, "principal_values_in_HSE06_MHz": [62.6, 57.0, 56.7], "axis_of_b_in_HSE06": "0.83 0.40 0.40"}], "agreement_between_methods": {"about": "Each is against HSE06. The overlap is 1 − Σ|s − s′|/Σ(|s| + |s′|) over all atoms, and is 1 where their spins are the same. The counts and the mean are over the shells above that have a principal value of 5 MHz or more in HSE06, and the mean is of the changes' sizes, in the principal value whose axis lies nearest to that of HSE06's largest.", "DD-PBE0": {"overlap_of_the_atoms'_spins": 0.96, "shells_with_the_same_sign_of_a": "7 of 7", "same_strongest_shell": true, "mean_change_in_the_largest_principal_value_percent": 8}, "r²SCAN": {"overlap_of_the_atoms'_spins": 0.97, "shells_with_the_same_sign_of_a": "7 of 7", "same_strongest_shell": true, "mean_change_in_the_largest_principal_value_percent": 10}, "PBEsol": {"overlap_of_the_atoms'_spins": 0.91, "shells_with_the_same_sign_of_a": "7 of 7", "same_strongest_shell": true, "mean_change_in_the_largest_principal_value_percent": 20}}, "host_crystal": {"space_group": "F-43m", "primitive_cell_Å": ["2.9534 -2.9534 0.0000", "-2.9534 0.0000 -2.9533", "2.9534 2.9534 0.0000"], "supercell_matrix": [[-3, -6, -3], [-3, 0, 3], [-3, 0, -3]], "nearest_image_Å": 17.7}, "run_times": ["a rough start in PBEsol or PBEsol+U, an HSE06 relaxation, and the couplings in HSE06 and then in the three other methods, and in PBEsol on a mesh, in VASP (216 atoms): 23,116 s on 32 vCPUs (Intel Xeon)."]}